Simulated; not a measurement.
{"material": "amorphous Zn₇₅Hf₂₅ oxide", "nominal_atomic_percent": {"Hf": 11.11, "O": 55.56, "Zn": 33.33}, "how_its_cells_were_made": "The learned potential PET-MAD-S 1.6 cooled 6 melts of about 99 atoms (starting temperature 3400 to 4300 K) at 75 to 95 K/ps, with its pressure corrected to DFT's, to 45% of their starting temperature, and then to 300 K in a few ps. VASP, in r²SCAN+rVV10 without spin, then relaxed each glass's atoms and volume at 0 K. Springs kept the hot anions from pairing. So fast a quench leaves more disorder than a real glass has, and the composition may really crystallise or unmix.", "cell": "Number 1 of 6. One cell's values scatter about the glass's.", "atoms_in_the_cell": {"Hf": 11, "O": 55, "Zn": 33}, "structure": {"method": "A learned potential's quench, last relaxed in r²SCAN+rVV10 by our DFT code.", "cubic_cell_side_angstrom": 10.707, "positions_angstrom": {"Hf": [[8.66, 4.78, 8.73], [0.76, 4.36, 4.24], [9.53, 0.85, 0.57], [6.25, 8.18, 5.12], [6.7, 5.22, 6.29], [6.14, 7.7, 8.86], [2.81, 2.3, 7.07], [2.01, 1.29, 4.27], [9.61, 4.09, 0.9], [3.5, 5.76, 7.14], [7.98, 3.02, 3.53]], "O": [[9.03, 2.31, 1.97], [0.48, 4.94, 10.62], [1.9, 9.22, 9.17], [10.39, 4.06, 7.86], [5.55, 6.84, 0.14], [5.9, 9.73, 1.78], [0.13, 7.67, 0.36], [2.42, 7.89, 5.75], [7.7, 9.52, 4.66], [0.74, 0.11, 1.27], [7.13, 3.97, 1.77], [5.82, 3.61, 9.74], [1.46, 1.81, 8.44], [2.82, 4.07, 8.25], [0.43, 0.13, 4.19], [8.45, 5.63, 10.7], [5.19, 6.61, 6.05], [3.47, 0.05, 3.54], [9.62, 6.67, 8.42], [10.55, 8.71, 6.54], [0.14, 2.47, 0.24], [4.53, 8.09, 3.89], [1.26, 2.82, 5.61], [9.58, 3.34, 4.63], [6.99, 8.55, 7.23], [7.9, 6.73, 5.57], [4.21, 7.11, 8.51], [9.87, 5.07, 2.68], [3.85, 2.16, 5.16], [3.13, 2.97, 0.63], [2.2, 0.35, 6.22], [6.7, 4.29, 4.47], [10.43, 7.88, 3.31], [6.95, 1.36, 4.05], [5.15, 9.96, 5.81], [2.66, 5.09, 5.36], [1.7, 6.47, 7.97], [4.96, 4.17, 6.76], [7.53, 0.91, 10.52], [1.83, 5.66, 2.87], [4.36, 1.66, 8.18], [6.87, 0.97, 7.44], [8.86, 10.14, 1.82], [6.96, 5.9, 8.29], [9.84, 10.65, 9.48], [7.09, 7.12, 3.12], [8.63, 3.21, 9.96], [5.12, 9.53, 9.3], [4.39, 4.96, 3.1], [1.65, 2.84, 2.98], [7.48, 8.48, 10.24], [7.8, 3.74, 7.18], [10.63, 5.92, 5.22], [9.44, 0.94, 6.69], [3.0, 8.46, 1.03]], "Zn": [[0.67, 7.75, 4.96], [2.97, 4.3, 1.94], [6.41, 5.2, 10.69], [0.97, 3.46, 9.35], [1.6, 8.4, 7.49], [4.07, 9.27, 2.35], [10.37, 9.75, 2.87], [7.34, 10.33, 2.93], [6.1, 2.75, 7.87], [9.95, 2.76, 6.47], [6.94, 2.63, 0.27], [0.18, 5.75, 7.06], [8.83, 7.93, 7.01], [3.95, 3.11, 9.66], [7.77, 0.35, 5.81], [0.47, 6.63, 1.95], [3.35, 9.46, 5.24], [0.19, 10.56, 6.11], [5.11, 0.81, 4.55], [3.6, 8.34, 9.94], [8.93, 6.63, 3.84], [0.81, 6.54, 9.64], [1.71, 1.83, 1.18], [5.23, 10.62, 7.7], [6.35, 10.17, 10.64], [1.34, 9.2, 0.48], [9.08, 7.54, 10.34], [6.56, 7.88, 1.41], [3.35, 6.53, 3.96], [4.37, 3.96, 4.75], [8.44, 0.72, 8.49], [0.94, 0.12, 8.9], [6.21, 5.42, 2.82]]}}, "density": {"method": "The volume that VASP's r²SCAN+rVV10 gave after the learned potential's quench.", "known_error": "It was 4% from the measured density (root mean square) in 45 oxide glasses and dense films.", "g_per_cm3": 6.77}, "thermal_conductivity": {"method": "Calculated by the harmonic theory of Allen and Feldman, in r²SCAN+rVV10 without spin, by our plane-wave PAW DFT code. That relaxed the cell's atoms again at its volume, to 0.003 eV/Å, and found its force constants by perturbation theory, at 500 eV and Γ. They were interpolated to 4×4×4 wavevectors, with the long-ranged forces of the Born charges. A mode's diffusivity sums its couplings to the others by the heat flux, and we gave that sum's delta function a Gaussian's standard deviation of 0.95 meV, which is four spacings of the lower half of the modes. The modes have Bose–Einstein statistics, and the structure is frozen at every temperature. Anharmonicity, the long free paths of sound waves, any electrons' heat and a film's interfaces are left out.", "known_error": "It usually reads low, and it failed its check on films. For about 55 bulk oxide glasses at room temperature, it gave a median 0.8 of the measured value, and 0.65 to 1.1 for eight in ten. About a quarter of those were measured as diffusivities, which we multiplied by our own heat capacities. For 19 oxide and nitride films the median was 0.8 too, but that range was 0.5 to 1.6, and it predicted the changes between one laboratory's films no better than assuming none. In–Zn and In–Ga–Zn oxides read 0.45 to 0.75, and no oxide of Hf or Zr could be checked. Other temperatures are nearly unchecked, and the cold values can be much lower still, as Si₃N₄'s was at 100 K.", "at_300_k_w_per_m_k": 0.734, "along_x_y_and_z_at_300_k_w_per_m_k": [0.75, 0.696, 0.755], "by_temperature_w_per_m_k": {"100 K": 0.414, "150 K": 0.54, "200 K": 0.629, "250 K": 0.691, "300 K": 0.734, "400 K": 0.786, "500 K": 0.814, "600 K": 0.83}}, "dielectric_response": {"method": "Perturbation theory in r²SCAN+rVV10 by our DFT code, on a shifted 2×2×2 mesh, with the ions' part from the harmonic modes at Γ. One soft mode can dominate that part in a cell.", "known_error": "These weren't themselves checked against measurements. In 356 oxide cells both constants were a median 2% above those of a method in VASP, whose static constant erred by about 25% against measured oxides. That one was 1.6 to 1.8 times too high for five of nine films with much La or Zr, and only 0.4 to 0.6 of the four highest measured constants, those of Nb₂O₅, SrTa₂O₆, LaLuO₃ and a bismuth borate.", "electronic_dielectric_constant": 4.09, "static_dielectric_constant": 16.3, "mean_born_charges_e": {"Hf": 4.78, "O": -2.22, "Zn": 2.1}}, "run_times": ["r²SCAN+rVV10 relaxation, perturbation theory with a field and Allen–Feldman sums in our DFT code (99 atoms): 659 s on 16 vCPUs (AMD EPYC)."]}